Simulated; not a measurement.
{"material": "YNi₃ on AlN(0001)", "family": "contacts to nitride semiconductors", "design": {"semiconductor": "AlN", "face": "(0001)", "contact": "YNi3"}, "name": "YNi₃ on AlN(0001)", "semiconductor": "AlN", "semiconductor_face": "(0001)", "contact": "YNi3", "contact_structure": "relaxed from COD 2310248", "contact_space_group": "R-3m", "spin": "none, so any magnetic order is left out", "terminating_element": null, "segregated_element": null, "method": "Periodic cells of alternating semiconductor and contact, each with two interfaces and its own orientation of the contact, which takes the strain. The learned potential PET-MAD chose each cell's endings and arrangement. Our DFT code then relaxed all but the semiconductor's middle in r²SCAN (PAW, 480 eV). A barrier joins r²SCAN's Fermi level to the bulk's HSE06 band edges through the electrostatic potential in that middle, with spin–orbit coupling in the valence edge. It is the named face's, and the interface energy is the mean of that face's and the opposite one's. The interface energy is against the bulk semiconductor and the strained contact, whose strain energy is the learned potential's, at the chemical potentials given, which are in the middle of any range that is left free, and against the pure element for any added atoms. That with no reservoir has each cell at the potentials that favour it least, of those that the two crystals allow. A relaxation has settled once its forces are under 0.12 eV/Å and the next step promises under 0.03 eV, or once they are under 0.35 eV/Å and two steps have gained under 0.03 eV.", "check_against_measurements": {"summary": "This method failed its comparison with measurements on such contacts. Against published electron barriers of 13 contacts on GaN and AlN, it was 1.16 eV off (root mean square), though studies of n-type and p-type layers differ by more than that among themselves. Within one study, the difference between two contacts was 1.00 eV off, which is worse than the 0.42 eV of predicting none. AlGaN₂, BN, most compounds and interface energies are unchecked. That comparison came before the search was made to favour stoichiometric faces, and a rerun of most of its cases was still worse than predicting none. The calculated gaps of GaN and AlN are 3.15 and 5.61 eV, against a measured 3.43 (Liu et al., MRS Proceedings) and 6.02 (Physical Review B 82, 075208, 2010). So these values are this method's, and aren't known to be a real contact's.", "properties": {}}, "notes": ["with one cell, the barrier is that of the arrangement found, and another search could give a different one", "on this polar face the barrier is rough, as the potential's slope in the semiconductor's middle is followed in a straight line to the face", "every interface is clean and at 0 K; the search lets the outer 3 to 4 Å of each crystal mix, which for a reactive metal can take up most or all of the contact, as that may be only 11 Å thick", "the search is short and can miss the lowest arrangement, and the barriers have no image lowering or band bending", "the k-mesh is shifted to leave out the zone's centre, so states at a band's very edge aren't sampled; a negative barrier means that the Fermi level lies in the band, and its size is rough", "VASP supplied the band edges' small steps from the k-mesh to the true extrema, and the spin–orbit shift", "in choosing the cells, any more or less N than a stoichiometric face has was priced at whichever end of the semiconductor's range of chemical potentials favours it least", "the search could add or remove outer atoms, so the element that meets the contact needn't be the one that usually ends this face"], "electron_barrier_eV": 2.93, "hole_barrier_eV": 2.68, "hse06_band_gap_eV": 5.61, "interface_energy_J_per_m2": 1.61, "interface_energy_with_no_reservoir_J_per_m2": 1.64, "values_are": "means over the cells", "cells_without_a_result": 0, "barrier_standard_error_eV": 0.27, "barrier_standard_error_is": "from the 0.27 eV by which such a contact's cells usually scatter", "chemical_potentials_against_the_elements_eV": {"Al": -1.63, "N": -1.63, "Y": -0.72, "Ni": -0.24}, "cells": [{"contact_face": "(0001)", "contact_strains_percent": [-3.8, -3.8], "area_angstrom2": 58.5, "formula": "Al63N63Ni65Y22", "electron_barrier_eV": 2.93, "hole_barrier_eV": 2.68, "interface_energy_J_per_m2": 1.61, "rough_electron_barrier_at_the_opposite_face_eV": 2.33, "k_mesh": [4, 4, 1], "largest_force_eV_per_angstrom": 0.099, "relaxation_settled": true, "thickest_mixed_layer_angstrom": 0.0, "contact_atoms": 87, "contact_atoms_over_3.6_angstrom_from_the_semiconductors": 69, "structure_from_the_learned_potential": {"lattice_angstrom": [[-1.553, 8.069, 0.0], [-6.212, -5.38, 0.0], [-2.535, -2.576, 43.169]], "species": ["Ni", "Ni", "Ni", "Ni", "Ni", "Ni", "Ni", "Ni", "Ni", "Y", "Y", "Y", "Ni", "Ni", "Y", "N", "N", "N", "N", "N", "N", "N", "Al", "Al", "Al", "Al", "Al", "Al", "Al", "N", "N", "N", "N", "N", "N", "N", "Al", "Al", "Al", "Al", "Al", "Al", "Al", "N", "N", "N", "N", "N", "N", "N", "Al", "Al", "Al", "Al", "Al", "Al", "Al", "N", "N", "N", "N", "N", "N", "N", "Al", "Al", "Al", "Al", "Al", "Al", "Al", "N", "N", "N", "N", "N", "N", "N", "Al", "Al", "Al", "Al", "Al", "Al", "Al", "N", "N", "N", "N", "N", "N", "N", "Al", "Al", "Al", "Al", "Al", "Al", "Al", "N", "N", "N", "N", "N", "N", "N", "Al", "Al", "Al", "Al", "Al", "Al", "Al", "N", "N", "N", "N", "N", "N", "N", "Al", "Al", "Al", "Al", "Al", "Al", "Al", "N", "N", "N", "N", "N", "N", "N", "Al", "Al", "Al", "Al", "Al", "Al", "Al", "Ni", "Ni", "Ni", "Ni", "Ni", "Ni", "Ni", "Ni", "Ni", "Y", "Y", "Y", "Ni", "Ni", "Ni", "Y", "Y", "Y", "Ni", "Ni", "Ni", "Ni", "Ni", "Ni", "Ni", "Ni", "Ni", "Ni", "Ni", "Ni", "Y", "Y", "Y", "Ni", "Ni", "Ni", "Ni", "Ni", "Ni", "Ni", "Ni", "Ni", "Ni", "Ni", "Ni", "Y", "Y", "Y", "Ni", "Ni", "Ni", "Y", "Y", "Y", "Ni", "Ni", "Ni", "Ni", "Ni", "Ni", "Ni", "Ni", "Ni", "Ni", "Ni", "Ni", "Y", "Y", "Y", "Ni", "Ni", "Ni"], "cartesian_positions_angstrom": [[-4.433, 3.019, -14.352], [-4.496, -3.324, -14.295], [-0.58, 1.684, -14.234], [-3.735, 5.309, -14.238], [-2.92, 1.25, -14.224], [-1.346, -0.561, -14.21], [-1.343, 5.741, -14.178], [-5.194, 0.717, -14.157], [-6.086, -1.487, -14.152], [-2.644, 3.7, -12.369], [-6.145, 2.649, -12.38], [-3.945, -1.582, -12.338], [-2.562, 6.218, -12.18], [-6.386, -0.086, -12.133], [-1.588, 0.787, -11.88], [-3.076, 5.335, -10.376], [-4.709, 2.701, -10.382], [-1.606, 2.642, -10.362], [-6.202, -5.352, -10.337], [-4.627, -2.636, -10.32], [-3.091, -0.028, -10.3], [-6.197, -0.001, -10.22], [-4.671, 4.482, -9.724], [-6.162, -3.518, -9.683], [-1.524, 4.458, -9.672], [-3.203, 1.792, -9.655], [-1.538, -0.971, -9.636], [-6.219, 1.779, -9.621], [-4.657, -0.876, -9.605], [-4.651, 4.482, -7.813], [-6.21, -3.576, -7.798], [-1.554, 4.472, -7.787], [-3.122, 1.79, -7.782], [-1.543, -0.91, -7.772], [-6.214, 1.798, -7.757], [-4.656, -0.891, -7.74], [-1.558, 2.684, -7.175], [-4.649, -2.694, -7.172], [-3.106, 5.364, -7.165], [-0.002, 0.01, -7.166], [-4.661, 2.7, -7.16], [-3.1, -0.001, -7.158], [-6.219, -0.003, -7.154], [-4.657, -2.695, -5.283], [-6.216, -0.001, -5.272], [-3.101, 0.0, -5.276], [-4.658, 2.692, -5.277], [-0.002, 0.004, -5.281], [-1.554, 2.686, -5.286], [-3.107, 5.375, -5.28], [-6.212, -3.586, -4.673], [-1.555, 4.479, -4.671], [-4.658, -0.898, -4.676], [-6.214, 1.794, -4.673], [-1.551, -0.899, -4.672], [-3.106, 1.793, -4.672], [-4.659, 4.483, -4.669], [-6.212, -3.586, -2.781], [-1.553, 4.483, -2.781], [-4.659, -0.897, -2.781], [-6.212, 1.793, -2.781], [-1.553, -0.897, -2.781], [-3.106, 1.793, -2.781], [-4.659, 4.483, -2.781], [-4.659, -2.69, -2.193], [-6.212, 0.0, -2.193], [-3.106, 0.0, -2.193], [-4.659, 2.69, -2.193], [0.0, 0.0, -2.193], [-1.553, 2.69, -2.193], [-3.106, 5.38, -2.193], [-4.659, -2.69, -0.294], [-6.212, 0.0, -0.294], [-3.106, 0.0, -0.294], [-4.659, 2.69, -0.294], [0.0, 0.0, -0.294], [-1.553, 2.69, -0.294], [-3.106, 5.38, -0.294], [-6.212, -3.586, 0.294], [-1.553, 4.483, 0.294], [-4.659, -0.897, 0.294], [-6.212, 1.793, 0.294], [-1.553, -0.897, 0.294], [-3.106, 1.793, 0.294], [-4.659, 4.483, 0.294], [-6.212, -3.586, 2.193], [-1.553, 4.483, 2.193], [-4.659, -0.897, 2.193], [-6.212, 1.793, 2.193], [-1.553, -0.897, 2.193], [-3.106, 1.793, 2.193], [-4.659, 4.483, 2.193], [-4.659, -2.69, 2.781], [-6.212, 0.0, 2.781], [-3.106, 0.0, 2.781], [-4.659, 2.69, 2.781], [0.0, 0.0, 2.781], [-1.553, 2.69, 2.781], [-3.106, 5.38, 2.781], [-4.659, -2.691, 4.687], [-6.214, 0.001, 4.688], [-3.106, -0.002, 4.688], [-4.658, 2.691, 4.688], [-0.002, 0.002, 4.687], [-1.551, 2.69, 4.687], [-3.106, 5.379, 4.684], [-6.212, -3.586, 5.272], [-1.557, 4.484, 5.269], [-4.661, -0.898, 5.262], [-6.214, 1.796, 5.263], [-1.552, -0.9, 5.269], [-3.104, 1.793, 5.262], [-4.657, 4.486, 5.269], [-3.102, 1.794, 7.171], [-4.662, -0.899, 7.172], [-6.213, 1.798, 7.173], [-1.551, -0.901, 7.18], [-1.559, 4.485, 7.181], [-4.655, 4.49, 7.181], [-6.213, -3.585, 7.188], [-3.106, -0.002, 7.728], [-4.655, 2.694, 7.728], [-6.216, 0.003, 7.731], [-1.556, 8.068, 7.753], [-4.656, -2.69, 7.752], [-1.555, 2.695, 7.754], [-3.106, 5.381, 7.782], [-3.115, -0.009, 9.642], [-4.648, 2.689, 9.643], [-6.219, 0.011, 9.648], [-1.568, 2.689, 9.68], [-4.655, -2.678, 9.678], [-7.759, 2.679, 9.68], [-3.109, 5.38, 9.712], [-6.2, 1.798, 10.244], [-4.667, -0.888, 10.244], [-3.112, 1.78, 10.247], [-6.215, -3.587, 10.279], [-1.566, -0.875, 10.314], [-4.675, 4.464, 10.313], [-1.535, 4.481, 10.316], [-5.79, 0.023, 12.244], [-3.37, 0.368, 12.258], [-4.873, 2.287, 12.269], [-1.049, 0.854, 12.445], [-6.527, -2.235, 12.444], [-4.906, -4.019, 12.448], [-1.829, -1.37, 12.707], [-1.849, 4.929, 12.71], [-4.147, 4.488, 12.713], [-7.199, 1.841, 13.713], [-4.248, -1.767, 13.712], [-2.592, 2.595, 13.724], [-4.68, 0.888, 14.417], [-6.231, -3.594, 14.567], [-3.128, 5.372, 14.732], [-5.173, 3.598, 15.252], [-2.086, -0.043, 15.248], [-6.779, -0.891, 15.249], [-5.203, -2.691, 16.677], [-2.084, 6.274, 16.742], [-3.642, 1.777, 16.643], [-5.967, -4.937, 16.677], [-2.866, 4.017, 16.741], [-4.429, -0.454, 16.643], [-1.318, 2.226, 16.676], [-2.877, -2.246, 16.742], [-5.968, 1.343, 16.645], [-2.613, 2.643, 18.69], [-4.193, -1.776, 18.69], [-7.23, 1.801, 18.69], [-5.19, 3.588, 18.69], [-6.76, -0.904, 18.69], [-2.084, -0.018, 18.689], [-6.231, -3.594, 18.703], [-3.126, 5.372, 18.729], [-4.678, 0.888, 18.689], [-3.646, 1.782, 20.709], [-5.2, -2.696, 20.71], [-2.087, 6.271, 20.709], [-2.867, 4.022, 20.709], [-4.422, -0.453, 20.711], [-5.97, -4.938, 20.709], [-1.315, 2.231, 20.71], [-2.872, -2.247, 20.709], [-5.969, 1.337, 20.71], [-5.196, 3.578, 22.124], [-6.75, -0.906, 22.125], [-2.089, -0.01, 22.124], [-2.61, 2.678, 22.832], [-4.161, -1.801, 22.834], [-7.265, 1.784, 22.832], [-6.231, -3.593, 23.574], [-3.126, 5.368, 23.569], [-4.675, 0.887, 23.573], [-1.575, 3.573, 24.953], [-3.125, -0.904, 24.961], [-6.224, 2.688, 24.936], [-2.351, 1.34, 24.961], [-3.898, -3.142, 24.966], [-7.006, 0.437, 24.959], [-3.896, 3.131, 24.97], [-5.453, -1.355, 24.959], [-0.801, -0.457, 24.95], [-5.184, 3.575, 26.934], [-6.761, -0.956, 26.926], [-2.103, 0.021, 26.936], [-6.23, -3.597, 27.119], [-3.118, 5.364, 27.094], [-4.68, 0.895, 27.097], [-2.596, 2.675, 26.979], [-4.159, -1.799, 26.964], [-7.249, 1.828, 26.912]]}, "structure_relaxed_in_r2scan": {"lattice_angstrom": [[-1.553, 8.069, 0.0], [-6.212, -5.38, 0.0], [-2.533, -2.557, 43.214]], "species": ["Ni", "Ni", "Ni", "Ni", "Ni", "Ni", "Ni", "Ni", "Ni", "Y", "Y", "Y", "Ni", "Ni", "Y", "N", "N", "N", "N", "N", "N", "N", "Al", "Al", "Al", "Al", "Al", "Al", "Al", "N", "N", "N", "N", "N", "N", "N", "Al", "Al", "Al", "Al", "Al", "Al", "Al", "N", "N", "N", "N", "N", "N", "N", "Al", "Al", "Al", "Al", "Al", "Al", "Al", "N", "N", "N", "N", "N", "N", "N", "Al", "Al", "Al", "Al", "Al", "Al", "Al", "N", "N", "N", "N", "N", "N", "N", "Al", "Al", "Al", "Al", "Al", "Al", "Al", "N", "N", "N", "N", "N", "N", "N", "Al", "Al", "Al", "Al", "Al", "Al", "Al", "N", "N", "N", "N", "N", "N", "N", "Al", "Al", "Al", "Al", "Al", "Al", "Al", "N", "N", "N", "N", "N", "N", "N", "Al", "Al", "Al", "Al", "Al", "Al", "Al", "N", "N", "N", "N", "N", "N", "N", "Al", "Al", "Al", "Al", "Al", "Al", "Al", "Ni", "Ni", "Ni", "Ni", "Ni", "Ni", "Ni", "Ni", "Ni", "Y", "Y", "Y", "Ni", "Ni", "Ni", "Y", "Y", "Y", "Ni", "Ni", "Ni", "Ni", "Ni", "Ni", "Ni", "Ni", "Ni", "Ni", "Ni", "Ni", "Y", "Y", "Y", "Ni", "Ni", "Ni", "Ni", "Ni", "Ni", "Ni", "Ni", "Ni", "Ni", "Ni", "Ni", "Y", "Y", "Y", "Ni", "Ni", "Ni", "Y", "Y", "Y", "Ni", "Ni", "Ni", "Ni", "Ni", "Ni", "Ni", "Ni", "Ni", "Ni", "Ni", "Ni", "Y", "Y", "Y", "Ni", "Ni", "Ni"], "cartesian_positions_angstrom": [[-4.42, 3.001, -14.348], [-4.498, -3.35, -14.287], [-0.58, 1.668, -14.221], [-3.736, 5.28, -14.215], [-2.926, 1.227, -14.211], [-1.357, -0.594, -14.194], [-1.348, 5.734, -14.16], [-5.196, 0.694, -14.145], [-6.092, -1.503, -14.145], [-2.486, 3.642, -12.47], [-6.103, 2.615, -12.385], [-3.975, -1.584, -12.358], [-2.615, 6.146, -12.15], [-6.366, -0.086, -12.114], [-1.572, 0.727, -11.899], [-3.072, 5.347, -10.322], [-4.722, 2.702, -10.328], [-1.607, 2.639, -10.345], [-6.198, -5.347, -10.292], [-4.622, -2.625, -10.285], [-3.086, -0.026, -10.268], [-6.2, 0.003, -10.199], [-4.665, 4.487, -9.728], [-6.161, -3.518, -9.694], [-1.528, 4.458, -9.688], [-3.202, 1.795, -9.674], [-1.536, -0.965, -9.633], [-6.225, 1.784, -9.614], [-4.654, -0.867, -9.608], [-4.651, 4.484, -7.791], [-6.21, -3.572, -7.786], [-1.555, 4.471, -7.777], [-3.12, 1.795, -7.774], [-1.545, -0.906, -7.752], [-6.219, 1.799, -7.735], [-4.655, -0.888, -7.727], [-1.558, 2.686, -7.184], [-4.648, -2.691, -7.18], [-3.105, 5.365, -7.172], [-0.003, 0.016, -7.172], [-4.661, 2.702, -7.17], [-3.101, 0.005, -7.167], [-6.22, -0.004, -7.163], [-4.657, -2.692, -5.278], [-6.217, 0.0, -5.268], [-3.102, 0.002, -5.271], [-4.658, 2.693, -5.273], [-0.001, 0.007, -5.274], [-1.555, 2.689, -5.281], [-3.106, 5.378, -5.275], [-6.212, -3.582, -4.679], [-1.555, 4.481, -4.678], [-4.659, -0.896, -4.683], [-6.213, 1.796, -4.68], [-1.551, -0.896, -4.679], [-3.106, 1.794, -4.678], [-4.659, 4.484, -4.677], [-6.212, -3.586, -2.781], [-1.553, 4.483, -2.781], [-4.659, -0.897, -2.781], [-6.212, 1.793, -2.781], [-1.553, -0.897, -2.781], [-3.106, 1.793, -2.781], [-4.659, 4.483, -2.781], [-4.659, -2.69, -2.193], [-6.212, 0.0, -2.193], [-3.106, 0.0, -2.193], [-4.659, 2.69, -2.193], [0.0, 0.0, -2.193], [-1.553, 2.69, -2.193], [-3.106, 5.38, -2.193], [-4.659, -2.69, -0.294], [-6.212, 0.0, -0.294], [-3.106, 0.0, -0.294], [-4.659, 2.69, -0.294], [0.0, 0.0, -0.294], [-1.553, 2.69, -0.294], [-3.106, 5.38, -0.294], [-6.212, -3.586, 0.294], [-1.553, 4.483, 0.294], [-4.659, -0.897, 0.294], [-6.212, 1.793, 0.294], [-1.553, -0.897, 0.294], [-3.106, 1.793, 0.294], [-4.659, 4.483, 0.294], [-6.212, -3.586, 2.193], [-1.553, 4.483, 2.193], [-4.659, -0.897, 2.193], [-6.212, 1.793, 2.193], [-1.553, -0.897, 2.193], [-3.106, 1.793, 2.193], [-4.659, 4.483, 2.193], [-4.659, -2.69, 2.781], [-6.212, 0.0, 2.781], [-3.106, 0.0, 2.781], [-4.659, 2.69, 2.781], [0.0, 0.0, 2.781], [-1.553, 2.69, 2.781], [-3.106, 5.38, 2.781], [-4.661, -2.694, 4.679], [-6.215, -0.001, 4.679], [-3.106, -0.002, 4.679], [-4.658, 2.691, 4.679], [-0.002, 0.001, 4.679], [-1.551, 2.69, 4.679], [-3.106, 5.379, 4.676], [-6.213, -3.587, 5.279], [-1.558, 4.482, 5.273], [-4.661, -0.9, 5.264], [-6.214, 1.795, 5.266], [-1.551, -0.901, 5.272], [-3.104, 1.793, 5.265], [-4.658, 4.486, 5.272], [-3.102, 1.79, 7.16], [-4.665, -0.902, 7.159], [-6.214, 1.798, 7.162], [-1.552, -0.904, 7.171], [-1.56, 4.482, 7.172], [-4.658, 4.485, 7.17], [-6.213, -3.589, 7.185], [-3.11, -0.006, 7.743], [-4.655, 2.688, 7.745], [-6.214, 0.002, 7.744], [-1.556, 8.062, 7.773], [-4.655, -2.69, 7.771], [-1.558, 2.691, 7.773], [-3.108, 5.377, 7.792], [-3.114, -0.014, 9.631], [-4.645, 2.69, 9.635], [-6.216, 0.01, 9.633], [-1.569, 2.692, 9.682], [-4.651, -2.682, 9.678], [-7.763, 2.673, 9.682], [-3.107, 5.377, 9.703], [-6.191, 1.793, 10.279], [-4.669, -0.884, 10.28], [-3.117, 1.771, 10.277], [-6.214, -3.588, 10.293], [-1.575, -0.875, 10.314], [-4.673, 4.455, 10.316], [-1.522, 4.488, 10.314], [-5.776, 0.02, 12.314], [-3.37, 0.378, 12.321], [-4.885, 2.286, 12.328], [-1.054, 0.866, 12.446], [-6.509, -2.226, 12.446], [-4.905, -4.017, 12.443], [-1.828, -1.367, 12.701], [-1.852, 4.934, 12.7], [-4.147, 4.493, 12.712], [-7.206, 1.847, 13.727], [-4.24, -1.771, 13.741], [-2.584, 2.607, 13.734], [-4.68, 0.894, 14.454], [-6.23, -3.59, 14.558], [-3.123, 5.376, 14.722], [-5.169, 3.594, 15.275], [-2.089, -0.034, 15.271], [-6.773, -0.883, 15.276], [-5.199, -2.689, 16.686], [-2.085, 6.277, 16.751], [-3.639, 1.781, 16.665], [-5.966, -4.935, 16.684], [-2.864, 4.023, 16.751], [-4.423, -0.454, 16.667], [-1.314, 2.229, 16.696], [-2.872, -2.244, 16.76], [-5.966, 1.346, 16.681], [-2.615, 2.648, 18.71], [-4.199, -1.776, 18.713], [-7.238, 1.808, 18.711], [-5.19, 3.589, 18.718], [-6.76, -0.9, 18.72], [-2.086, -0.015, 18.717], [-6.226, -3.591, 18.721], [-3.121, 5.372, 18.752], [-4.675, 0.89, 18.715], [-3.642, 1.782, 20.738], [-5.196, -2.695, 20.741], [-2.085, 6.27, 20.742], [-2.864, 4.025, 20.741], [-4.418, -0.451, 20.741], [-5.968, -4.935, 20.736], [-1.312, 2.233, 20.728], [-2.869, -2.246, 20.731], [-5.968, 1.339, 20.728], [-5.194, 3.579, 22.151], [-6.747, -0.904, 22.154], [-2.083, -0.008, 22.15], [-2.606, 2.68, 22.864], [-4.158, -1.801, 22.87], [-7.263, 1.786, 22.865], [-6.23, -3.59, 23.613], [-3.128, 5.371, 23.607], [-4.671, 0.888, 23.602], [-1.575, 3.577, 24.987], [-3.123, -0.903, 24.999], [-6.222, 2.687, 24.968], [-2.349, 1.339, 24.989], [-3.898, -3.146, 25.0], [-7.005, 0.436, 24.993], [-3.895, 3.13, 25.004], [-5.451, -1.352, 24.996], [-0.799, -0.457, 24.988], [-5.183, 3.564, 26.978], [-6.767, -0.961, 26.964], [-2.097, 0.027, 26.974], [-6.225, -3.595, 27.161], [-3.124, 5.364, 27.134], [-4.673, 0.888, 27.111], [-2.598, 2.676, 27.023], [-4.158, -1.805, 27.009], [-7.243, 1.832, 26.954]]}}], "run_times": ["structure search with the learned potential PET-MAD, 2 runs (213 to 276 atoms): 948 to 2,017 s each on 16 vCPUs (AMD EPYC).", "r²SCAN relaxation in our DFT code (213 atoms): 227 s on 16 vCPUs (AMD EPYC).", "r²SCAN single point in our DFT code (213 atoms): 6,013 s on 16 vCPUs (Intel Xeon)."]}